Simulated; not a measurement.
{"formula": "Tl5Te2Cl", "space_group": "I4/mcm", "property": "refractive index and optical absorption", "method": {"name": "r²SCAN with spin–orbit coupling, by independent particles, with the shift that would give HSE06's gap without the coupling, and without excitons, local fields or phonons", "program": "dft"}, "notes": ["Optical spectrum by independent particles, in the DFT code with r²SCAN and spin–orbit coupling, on the structure that r²SCAN+rVV10 relaxed, without excitons, local fields or phonons. Each transition is smeared by 0.1 eV, which limits how well an onset is placed.", "The remaining notes are on the crystal's structure and ground state.", "The ground state's two gaps alone don't show whether spin–orbit coupling has inverted the bands."], "caution": "Some of these results are doubtful; see the notes after them.", "structure": {"cell": {"a": 8.999, "c": 12.658}, "sites": [["Tl", "4c", 0, 0, 0], ["Tl", "16l", 0.1487, 0.6487, 0.1564], ["Te", "8h", 0.3448, 0.8448, 0], ["Cl", "4a", 0, 0, 0.25]], "relaxed_in": "r²SCAN+rVV10", "starting_structure": "a calculated one from the Materials Cloud three-dimensional crystals database, as copied in the data set Massive Atomic Diversity"}, "values": {"refractive_index_at_589_nm": null, "onset_of_direct_absorption_at_1_per_μm_eV": null}, "ground_state": {"method": "r²SCAN+rVV10", "program": "dft", "energy_above_hull_meV_per_atom": 8, "magnetic_order": "none"}, "notes_on_the_results": {"notes": ["Since the unshifted direct gap with the coupling is so narrow, none of the figures in these notes is given as a value.", "Every transition is moved up by 0.07 eV, which without the coupling would make the least direct gap 0.24 eV, as in HSE06. The coupling narrows r²SCAN's least direct gap by 0.11 eV, to 0.07 eV, which the shift makes 0.14 eV. It narrows r²SCAN's band gap by 0.11 eV, and the same change turns the 0.22 eV in HSE06 into 0.12 eV.", "Averaged over polarisations, absorption reaches 1 per μm (10⁴ cm⁻¹) at 0.87 eV, which is 0.76 eV above the band gap of 0.12 eV, and 10 per μm at 1.42 eV. At 589 nm (2.10 eV) it is 41 per μm. Direct absorption that is under 1 per μm, but can still matter in a thick piece, begins at the least direct gap of 0.14 eV. The value at 589 nm is rough: near that height above the edge, a sum on this k-mesh without the coupling is up to 20% off the converged absorption. The absorption that is given below without the coupling is the converged one.", "The polarisations' onsets lie close together: their spread, from where one reaches 1 per μm to where all do, is 0.07 eV.", "Up to 7 eV, the mean ε₂, smoothed by 0.1 eV, has peaks of 0.49 at 0.3 eV and 20 at 2.5 eV.", "With the ions held, the mean permittivity is 15.60 in the static limit, for a long-wave index of 3.95 and a birefringence of 0.081. At 589 nm the mean refractive index is 4.48 (4.47 across c and 4.50 along c), with a birefringence of 0.031. That photon's energy lies above the direct gap, so the index there is the real part of a complex one, and can change fast with the wavelength. The mean index doesn't rise from 656 nm to 486, where it is 4.64 and 3.88, so it has no Abbe number.", "Sunlight (AM1.5G) offers 69.0 mA/cm² above the band gap of 0.12 eV, of which a film 500 nm thick on a mirror, with no reflection at its front, absorbs 55.2. With only the radiative loss of a perfect absorber with that gap, the film's efficiency would be 0.2%.", "Without the coupling, by the same functional and shift, absorption would reach 1 per μm at 1.18 eV, which is 0.96 eV above its band gap of 0.22 eV; the spread between polarisations would be 0.12 eV; at 589 nm the absorption would be 18 per μm and the index 4.80; the film's efficiency would be 1.0%.", "The shift exceeds the unshifted direct gap with the coupling, so the strength of the absorption near the edge is uncertain. With the coupling the unshifted direct gap is under 0.15 eV. In this sum one k-point at so narrow a gap stands for its whole cell of the mesh, or is missed, so the absorption near the edge and the permittivity can be out several times over.", "The remaining notes are on the crystal's structure and ground state.", "Another structure of this formula, one built by analogy with a form of Tl₅Se₂Cl, in space group P4/ncc, lies 6 meV per atom below the crystal.", "In r²SCAN+rVV10, a gap as narrow as this crystal's is often half the real one, or less."], "on_the_method": {"known_error": "Our tests don't cover a spectrum that fails its checks."}}, "run_times": {"this_property": ["r²SCAN single point, 2 runs (16 atoms): 11 s (16 k-points) and 16 s (75 k-points) on 4 vCPUs (AMD EPYC).", "r²SCAN single point with band energies (16 atoms, 75 k-points, bands at 34 k-points): 12 s on 16 vCPUs (AMD EPYC).", "r²SCAN single point with band energies (16 atoms, 75 k-points, bands at 3 k-points): 17 s on 4 vCPUs (AMD EPYC).", "HSE06 single point with band energies, 3 runs (16 atoms, 3×3×3 k-mesh): from 43 s (bands at 2 k-points) to 51 s (bands at 3 k-points) on 16 vCPUs (AMD EPYC), summing to 2.3 min.", "r²SCAN+SOC single point with band energies (16 atoms, 3×3×3 k-mesh, with a search for the band edges over many further k-points): 18 s on 16 vCPUs (AMD EPYC).", "r²SCAN+SOC ground state and band symmetries (16 atoms, 4×4×4 k-mesh): 2.1 min on 16 vCPUs (AMD EPYC).", "r²SCAN+SOC single point with independent-particle optics (16 atoms, 75 k-points, 2,025-point k-mesh for the optics, 178 empty bands): 55 min on 32 vCPUs (AMD EPYC).", "r²SCAN single point with independent-particle optics (16 atoms, 75 k-points, 2,025-point k-mesh for the optics, 89 empty bands): 4.0 min on 16 vCPUs (AMD EPYC).", "r²SCAN single point with independent-particle optics (16 atoms, 75 k-points, 89 empty bands, k·p interpolation between the k-points): 13 min on 4 vCPUs (AMD EPYC).", "Together these used 32 vCPU-hours."]}}